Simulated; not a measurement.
{"material": "amorphous Si₅₉B₄₁ oxide", "family": "silicate glasses and oxynitrides", "design": {"base": "Si", "second": "B", "second_percent": 41, "third": null, "third_percent": 0, "fourth": null, "fourth_percent": 0, "nitrogen": 0}, "nominal_atomic_percent": {"B": 14.67, "O": 64.22, "Si": 21.11}, "method": "One cell of this glass, which learned potentials quenched from the melt and DFT then relaxed. One cell's values scatter about the glass's. Springs kept the hot anions from pairing. So fast a quench leaves more disorder than a real glass has, and the composition may really crystallise or unmix. VASP then calculated the cells in r²SCAN+rVV10 at one k-point, without spin. A cell counts as relaxed if no force is over 0.15 eV/Å. A learned potential proposes how the ions follow a strain or a field, and directions in which it slides are pinned. That can leave one cell's modulus a fifth too high. The moduli are Voigt's averages, an upper bound. Neighbours are counted within 1.32 times the cation's usual distance to its three nearest anions, and their means are over the cations. The mean bond length averages each kind of bond's median. The formation energy is from the elements' crystals and molecules, whose runs had their own cutoff and k-meshes, with no correction. The electrons' responses are plain r²SCAN's. The spectrum is of independent electrons on a finer mesh, with the empty bands raised by HSE06's shift. Tauc's line is fitted where α is 30,000 to 200,000 per cm, and no gap is given where it ends well below the cells' lowest transitions. The index is at 633 nm, from ε∞ in a finite field, with that spectrum's dispersion.", "check_against_measurements": {"summary": "Against measurements on dense films and bulk glasses of oxides and oxynitrides, this method's mean error, and its root-mean-square error in a change, were: density 1% low and 5% (45 cases); Young's modulus 18% low and 21% (29 cases); index 1% high and 3% (34 cases); dielectric constant κ 3% low and 37% (76 cases); Tauc gap 13% low and 23% (31 cases, and 1 with no value). Over amorphous materials of all sorts, they were 1% high and 2% for 50 bond lengths, and 1% high and 13% for 53 coordination numbers. No formation energy or thermal conductivity was compared.", "properties": {"density": {"bar": "met", "least_change_taken_as_resolved": "12%"}, "Young's modulus": {"bar": "missed, with an error in a change of 21% (23% among films), against a bar of 11% and 64% for predicting no change", "least_change_taken_as_resolved": "26%"}, "refractive index": {"bar": "missed, with an error in a change of 4.1% among films, against a bar of 3.5% and 19% for predicting no change", "least_change_taken_as_resolved": "7%"}, "dielectric constant κ": {"bar": "missed, with an error in a change of 37% (45% among films), against a bar of 15% and 90% for predicting no change", "least_change_taken_as_resolved": "45%"}, "Tauc gap": {"bar": "missed, with an error in a change of 23%, against a bar of 9% and 39% for predicting no change", "least_change_taken_as_resolved": "26%"}, "mean bond length": {"bar": "missed, with an error in a change of 2.7% among films, against a bar of 2% and 22% for predicting no change", "least_change_taken_as_resolved": "4%"}, "mean coordination number": {"bar": "missed, with an error in a change of 13% (15% among films), against a bar of 10% and 69% for predicting no change", "least_change_taken_as_resolved": "17%"}}}, "atoms_in_the_cell": {"B": 14, "O": 63, "Si": 21}, "density_g_per_cm3": 2.176, "youngs_modulus_gpa": 45.077, "mean_coordination": 3.6, "mean_bond_length_angstrom": 1.537, "formation_energy_ev_per_atom": -2.791, "static_dielectric_constant": 3.667, "refractive_index": 1.479, "tauc_gap_ev": 8.154, "bulk_modulus_gpa": 28.759, "shear_modulus_gpa": 18.194, "electronic_dielectric_constant": 2.166, "hse06_gap_between_levels_at_gamma_ev": 7.414, "failures": [], "structure_from_the_learned_potential": {"cubic_cell_side_angstrom": 11.022, "positions_angstrom": {"B": [[9.952, 5.218, 4.836], [1.083, 3.994, 4.501], [2.105, 5.556, 8.697], [3.469, 5.353, 2.332], [8.318, 7.982, 7.398], [5.266, 9.393, 8.938], [4.528, 3.247, 1.283], [4.731, 8.939, 6.53], [7.111, 0.578, 1.421], [7.01, 10.375, 3.629], [0.017, 3.548, 2.331], [9.37, 1.577, 2.17], [4.553, 5.692, 9.253], [5.657, 3.673, 4.782]], "O": [[10.595, 10.577, 5.135], [8.169, 4.6, 7.735], [3.928, 10.418, 0.984], [2.105, 9.879, 4.81], [0.284, 5.091, 4.718], [0.318, 8.04, 4.946], [4.381, 10.362, 9.322], [0.705, 9.587, 0.806], [9.937, 2.806, 2.076], [3.929, 0.186, 3.533], [2.683, 8.683, 10.391], [10.767, 0.977, 0.11], [9.377, 6.399, 4.486], [0.875, 3.245, 3.382], [4.978, 7.908, 5.663], [10.904, 7.073, 2.486], [1.543, 4.448, 9.361], [4.494, 5.923, 3.019], [3.572, 4.152, 1.683], [0.205, 4.636, 1.525], [2.292, 6.024, 2.371], [9.355, 8.864, 7.531], [1.89, 0.783, 1.851], [6.588, 10.821, 2.409], [8.75, 10.386, 10.432], [5.077, 8.667, 7.821], [8.052, 7.089, 8.408], [1.119, 6.055, 7.851], [7.164, 0.237, 8.518], [6.702, 5.788, 1.608], [10.501, 10.992, 8.659], [10.613, 3.749, 7.5], [4.473, 3.008, 4.61], [6.563, 0.434, 0.165], [0.145, 8.545, 9.475], [6.312, 4.132, 3.674], [8.827, 1.884, 9.513], [2.063, 3.732, 5.404], [5.021, 5.962, 10.507], [9.398, 8.949, 3.462], [0.992, 6.877, 0.232], [5.353, 5.044, 8.352], [4.346, 10.176, 6.092], [7.523, 5.163, 10.253], [6.148, 3.923, 6.037], [9.196, 4.172, 5.316], [9.963, 5.473, 9.374], [2.102, 0.217, 10.345], [2.85, 1.228, 5.689], [6.385, 9.17, 9.717], [6.731, 6.679, 4.116], [8.133, 1.46, 1.6], [4.34, 1.927, 1.564], [8.484, 2.151, 6.949], [3.954, 3.132, 7.183], [5.633, 3.641, 0.552], [6.444, 9.256, 4.109], [3.315, 6.095, 8.866], [8.029, 10.992, 4.322], [10.013, 0.51, 2.759], [7.582, 8.03, 6.243], [0.875, 9.438, 7.12], [6.335, 2.649, 8.388]], "Si": [[9.53, 10.517, 3.931], [10.256, 7.615, 3.836], [3.346, 10.869, 5.009], [7.684, 1.76, 8.32], [8.391, 5.617, 8.977], [3.324, 10.176, 10.513], [9.12, 3.641, 6.836], [6.485, 7.948, 5.052], [7.188, 10.547, 10.004], [0.855, 6.111, 1.651], [3.309, 2.763, 5.734], [1.064, 0.155, 0.593], [3.53, 0.598, 2.015], [6.238, 5.128, 0.201], [0.17, 4.864, 8.525], [9.735, 0.588, 9.941], [10.71, 9.437, 8.219], [6.086, 5.636, 3.094], [0.725, 9.486, 5.52], [1.118, 8.404, 10.752], [5.458, 3.681, 7.502]]}}, "structure_relaxed_by_dft": {"cubic_cell_side_angstrom": 11.011, "positions_angstrom": {"B": [[9.93, 5.198, 4.824], [1.082, 3.976, 4.501], [2.105, 5.567, 8.678], [3.473, 5.349, 2.33], [8.315, 7.985, 7.381], [5.263, 9.367, 8.939], [4.533, 3.24, 1.278], [4.721, 8.901, 6.53], [7.081, 0.592, 1.419], [6.984, 10.375, 3.628], [0.024, 3.536, 2.326], [9.351, 1.575, 2.159], [4.555, 5.707, 9.24], [5.654, 3.673, 4.777]], "O": [[10.581, 10.574, 5.124], [8.168, 4.591, 7.718], [3.924, 10.406, 0.991], [2.098, 9.867, 4.8], [0.271, 5.067, 4.708], [0.301, 8.036, 4.953], [4.384, 10.344, 9.323], [0.701, 9.586, 0.808], [9.923, 2.804, 2.084], [3.932, 0.184, 3.542], [2.679, 8.676, 10.387], [10.757, 0.991, 0.12], [9.358, 6.385, 4.484], [0.886, 3.233, 3.374], [4.98, 7.872, 5.664], [10.9, 7.059, 2.495], [1.544, 4.445, 9.341], [4.502, 5.913, 3.021], [3.579, 4.15, 1.676], [0.214, 4.627, 1.521], [2.295, 6.02, 2.366], [9.349, 8.873, 7.523], [1.896, 0.787, 1.859], [6.549, 10.833, 2.414], [8.742, 10.385, 10.433], [5.062, 8.636, 7.827], [8.052, 7.082, 8.384], [1.109, 6.056, 7.827], [7.157, 0.229, 8.508], [6.711, 5.779, 1.6], [10.493, 10.996, 8.659], [10.606, 3.738, 7.479], [4.466, 3.009, 4.611], [6.543, 0.436, 0.158], [0.142, 8.543, 9.465], [6.313, 4.127, 3.665], [8.809, 1.892, 9.51], [2.054, 3.717, 5.413], [5.028, 5.969, 10.498], [9.378, 8.936, 3.459], [0.988, 6.874, 0.233], [5.353, 5.055, 8.336], [4.343, 10.142, 6.087], [7.518, 5.153, 10.226], [6.147, 3.93, 6.03], [9.176, 4.147, 5.3], [9.96, 5.47, 9.359], [2.102, 0.22, 10.339], [2.857, 1.218, 5.698], [6.389, 9.15, 9.713], [6.743, 6.681, 4.1], [8.111, 1.465, 1.598], [4.353, 1.923, 1.578], [8.473, 2.132, 6.94], [3.953, 3.135, 7.183], [5.634, 3.635, 0.54], [6.419, 9.257, 4.113], [3.312, 6.105, 8.863], [8.017, 10.983, 4.318], [9.993, 0.493, 2.734], [7.581, 8.042, 6.227], [0.877, 9.446, 7.114], [6.327, 2.652, 8.379]], "Si": [[9.513, 10.506, 3.92], [10.235, 7.603, 3.835], [3.346, 10.848, 5.013], [7.671, 1.756, 8.315], [8.388, 5.614, 8.957], [3.324, 10.167, 10.509], [9.11, 3.621, 6.82], [6.48, 7.94, 5.044], [7.18, 10.534, 9.999], [0.857, 6.104, 1.648], [3.305, 2.756, 5.738], [1.064, 0.168, 0.602], [3.538, 0.598, 2.026], [6.243, 5.121, 0.196], [0.173, 4.854, 8.506], [9.724, 0.601, 9.941], [10.7, 9.442, 8.213], [6.097, 5.632, 3.088], [0.721, 9.484, 5.515], [1.112, 8.4, 10.744], [5.455, 3.69, 7.494]]}}, "run_times": ["melt and quench on the learned potential PET-MAD-S 1.6 (with VASP's single points, to correct its pressure), 2 runs (98 atoms): 6,881 to 7,261 s each on 4 vCPUs (AMD EPYC).", "r²SCAN+rVV10 relaxation in VASP, 6 runs (98 to 103 atoms): 209 to 1,478 s each on 16 vCPUs (AMD EPYC, Intel Xeon).", "r²SCAN response to a field in VASP, 4 runs (98 to 103 atoms): 693 to 1,328 s each on 16 vCPUs (AMD EPYC, Intel Xeon).", "r²SCAN response to a field in VASP (again, by damped steps, as the Born charges had missed their sum rule), 3 runs (98 to 103 atoms): 842 to 2,381 s each on 16 vCPUs (AMD EPYC, Intel Xeon).", "r²SCAN+rVV10 force constants in VASP, 4 runs (98 to 103 atoms): 321 to 613 s each on 16 vCPUs (AMD EPYC, Intel Xeon).", "r²SCAN+rVV10 elastic constants in VASP, 6 runs (98 to 103 atoms): 625 to 2,068 s each on 16 vCPUs (AMD EPYC, Intel Xeon).", "HSE06 levels in VASP, 4 runs (98 to 103 atoms): 84 to 139 s each on 16 vCPUs (AMD EPYC).", "r²SCAN optical spectrum in VASP, 4 runs (98 to 103 atoms): 345 to 473 s each on 16 vCPUs (AMD EPYC, Intel Xeon).", "melt and quench on the learned potential PET-MAD-S 1.6, 4 runs (98 to 103 atoms): 3,128 to 8,639 s each on 4 vCPUs (AMD EPYC, Intel Xeon)."]}